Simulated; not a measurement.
{"formula": "NiMn2Cl6", "space_group": "C2/m", "property": "electric field gradients and quadrupole couplings", "method": {"name": "r²SCAN+U+rVV10 (U = 2.4 eV on Ni and 1.7 eV on Mn)", "program": "our DFT code", "known_error": "In our tests on 74 crystals, none a known magnet or with a U, 83 quadrupole couplings lay typically 10% from the measured ones, but small ones can be far off, and in four salts with nearly degenerate d orbitals Fe's Mössbauer splittings were mostly 1.6 to 3 times too large."}, "notes": ["The gradients are for atoms at rest. Vzz is the tensor's principal value of largest size. A coupling is the size of eQVzz/h, for the isotope's tabulated quadrupole moment Q (Stone, IAEA, INDC(NDS)-0833, 2021). A site's number counts its element's sites in the structure's order.", "The gradient at Ni is less sure than the known error says. In our repeats of gradients over 0.3 × 10²¹ V/m² that passed our other checks, our DFT code's and VASP's sizes differed by over a quarter at 17 of 48 sites of Ni and 12 of 44 of Ir, against 4% of all others.", "The gradients are those of the magnetic state, whose order, uneven filling of the orbitals or slight distortion can give a site a gradient or an asymmetry that the structure's symmetry forbids. Where it makes a site's atoms differ, the largest is given. An NQR line leaves out the hyperfine field of that order, which would split it.", "The remaining notes are on the crystal's structure and ground state.", "In our tests on five chlorides and bromides, the gap in r²SCAN with a U was up to 1.5 eV too narrow.", "r²SCAN+U+rVV10 can choose the wrong magnetic order, or give one to a crystal that really has none."], "caution": "Some of these results are doubtful; see the notes after them.", "values": {"sites": {"Ni": {"Vzz_1e21_V_per_m2": -0.92, "asymmetry": 0.06, "isotope": "61Ni", "quadrupole_coupling_size_MHz": 3.6, "highest_NQR_line_MHz": 1.8}, "Mn": {"Vzz_1e21_V_per_m2": 0.9, "asymmetry": 0.39, "isotope": "55Mn", "quadrupole_coupling_size_MHz": 7.15, "highest_NQR_line_MHz": 2.09}, "Cl1": {"Vzz_1e21_V_per_m2": 3.71, "asymmetry": 0.41, "Vzz_axis": "at 17° to its shortest bond (to Ni)", "isotope": "35Cl", "quadrupole_coupling_size_MHz": 7.32, "highest_NQR_line_MHz": 3.76}, "Cl2": {"Vzz_1e21_V_per_m2": -1.86, "asymmetry": 0.35, "Vzz_axis": "at 59° to its shortest bond (to Mn)", "isotope": "35Cl", "quadrupole_coupling_size_MHz": 3.67, "highest_NQR_line_MHz": 1.87}, "Cl3": {"Vzz_1e21_V_per_m2": 4.15, "asymmetry": 0.99, "isotope": "35Cl", "quadrupole_coupling_size_MHz": 8.21, "highest_NQR_line_MHz": 4.72}}}, "structure": {"cell": {"a": 13.193, "b": 3.604, "c": 8.557, "beta": 104.62}, "sites": [["Ni", "2a", 0, 0, 0], ["Mn", "4i", 0.3336, 0, 0.6707], ["Cl", "4i", 0.0281, 0, 0.29], ["Cl", "4i", 0.3044, 0, 0.3647], ["Cl", "4i", 0.3721, 0, 0.976]], "relaxed_in": "r²SCAN+U+rVV10 (U = 2.4 eV on Ni and 1.7 eV on Mn)", "starting_structure": "a guess, made by putting other elements into another crystal's structure, and relaxing or resizing it with learned potentials"}, "ground_state": {"method": "r²SCAN+U+rVV10", "program": "our DFT code", "energy_above_hull_meV_per_atom": 10, "magnetic_order": "antiferromagnetic"}, "notes_on_the_results": {"notes": ["By Löwdin's projections, Cl1's p orbital along the axis of Vzz holds 1.83 electrons, and the two across it 1.88 each on average; Cl2's p orbital along the axis of Vzz holds 1.89 electrons, and the two across it 1.87 each on average; Cl3's p orbital along the axis of Vzz holds 1.83 electrons, and the two across it 1.88 each on average. These counts move charge from anions to cations, so they compare only between sites with like neighbours, and to about 0.03 electron. In our tests an imbalance of under 0.2 electron followed the gradient poorly.", "Where the asymmetry is near 1, Vzz's sign and axis say little."]}, "run_times": {"this_property": ["Our DFT code, r²SCAN+U+rVV10 single point with electric field gradients (18 atoms, 100 k-points, spin-polarised): 42 s on 16 vCPUs (Intel Xeon).", "Our DFT code, r²SCAN+U+rVV10 single point (18 atoms, 100 k-points, spin-polarised): 57 s on 16 vCPUs (Intel Xeon).", "Together these used 26 vCPU-minutes."]}}